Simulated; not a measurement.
{"formula": "Mg2SnGeN4", "space_group": "Pmn2_1", "property": "point defect", "of": {"defect": "interstitial H"}, "method": {"name": "r²SCAN supercell at one k-point, searched from several starting structures in PBEsol, corrected for its size, and set against HSE06's band edges", "program": "VASP 6.6.1, with our DFT code for the band edges and the permittivity, and pydefect 0.10.1 for the correction", "known_error": "Hydrogen's levels were 0.07 eV from measured ones on average in eight semiconductors; formation energies were 0.5 eV off for Schottky and Frenkel pairs, nearly all in halides, and a like calculation of neutral oxygen vacancies was 0.8 eV off."}, "notes": ["Charges from +1 to −1 were calculated, in a supercell of 64 atoms whose images lie 10.3 Å apart. There, at one mean-value k-point, away from Γ, VASP relaxed eleven defect structures with PBEsol, and then, with r²SCAN, the best at each charge that the defect held. A relaxation stops, often at its first step in the second functional, once it is predicted to gain under 4 meV more in the first or 8 meV in the second, and that gain is counted. One that runs out of steps may have up to 50 meV left. The size correction (after Kumagai and Oba) uses a static permittivity of 7.9 to 9.9 by axis.", "Only its likeliest places were calculated, so a lower one may have been missed. Only the nearest neighbours are listed, so longer bonds may be left out. HSE06 often makes so wide a gap too narrow, by a few tenths of an eV or, in the widest, by over 2 eV, so levels may lie further from one edge or both than is given, and one just inside the true gap may be missed. The edges' error also passes into the formation energies of charged states, and of those with a shallow or localised carrier.", "The remaining notes are on the crystal's structure and ground state.", "The gap in r²SCAN is typically 20 to 30% too narrow, by our tests."], "structure": {"cell": {"a": 6.532, "b": 5.856, "c": 5.329}, "sites": [["Mg", "4b", 0.249, 0.1658, 0], ["Sn", "2a", 0, 0.3462, 0.4962], ["Ge", "2a", 0, 0.6665, 0.9935], ["N", "2a", 0, 0.364, 0.1066], ["N", "2a", 0, 0.6693, 0.6445], ["N", "4b", 0.2337, 0.824, 0.1063]], "relaxed_in": "r²SCAN", "starting_structure": "a calculated one from the Alexandria database"}, "values": {"host_band_gap_eV": 2.73, "stable_charges": [1, 0], "transition_levels": [{"charges": "+1/0", "above_valence_band_eV": 2.7, "below_conduction_band_eV": 0.03, "kind": "shallow donor"}], "formation_energy_with_fermi_level_at_valence_band_top_eV": {"+1": -0.78, "0": 1.92, "-1": 4.73}, "formation_energy_with_fermi_level_in_mid_gap_eV": 0.58, "growth_for_these_energies": {"favours_the_defect": "most", "chemical_potentials_from_elements_at_0_K_eV": {"H": -0.71}, "in_equilibrium_with": ["H₂ gas at 1000 K and 1 bar"]}}, "ground_state": {"method": "r²SCAN", "program": "our DFT code", "energy_above_hull_meV_per_atom": 19, "magnetic_order": "none"}, "notes_on_the_results": {"notes": ["Aligned by the mean electrostatic potential, HSE06's valence-band top lies 0.59 eV below r²SCAN's, and its conduction-band bottom 0.17 eV above r²SCAN's, whose gap is 1.97 eV with the supercell's settings. These values leave out spin–orbit coupling, which hardly changes the ground state's gap. Unless it is said below, a deep level stays put while those edges move, so its depth changes by that edge's shift.", "The level (+1/0) is shallow: no deeper state of its electron was found by a search that began in PBEsol, and a hydrogen-like model with a calculated band mass of 0.21 free-electron masses binds it by roughly 0.034 eV. No negative state was found to be stable in the gap (though the crossing (+1/−1) lies only 0.03 eV inside the conduction band).", "At a charge of +1, it has 1 N at 1.05 Å.", "At a charge of −1 it or the atoms near it can rearrange, but the best such structure that was found misses being stable by 0.08 eV where it comes nearest: it has 1 Sn at 1.85 Å and 2 Mg at 2.00 Å.", "H₂ is taken as no richer than at 1000 K and 1 bar, and all else is at 0 K. With the Fermi level less than 0.78 eV above the valence-band top its energy is below zero, so it would form until it had pushed the Fermi level back."]}, "run_times": {"this_property": ["Our DFT code, r²SCAN single point (16 atoms, 48 k-points): 11 s on 4 vCPUs (AMD EPYC).", "Our DFT code, HSE06 single point with band energies (16 atoms, 54 k-points, bands at 2 k-points): 1.7 min on 16 vCPUs (AMD EPYC).", "Our DFT code, r²SCAN single point with band energies (16 atoms, 108 k-points, bands at 4 k-points): 14 s on 4 vCPUs (AMD EPYC).", "Our DFT code, r²SCAN DFPT Γ-point phonons, permittivity and Born charges with their ground state (16 atoms, 72 k-points, further k-points of its own for the field's response): 74 s on 16 vCPUs (AMD EPYC).", "pydefect, finite-size charge corrections, 11 runs: 2 s each on 4 vCPUs (Intel Xeon), summing to 22 s.", "Its runs, timed or not, include those on the perfect crystal, and any on an element, but not those behind its hull of competing phases."]}}